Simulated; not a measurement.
{"formula": "Y4PI5", "space_group": "C2/m", "property": "plasma frequency and Fermi velocity", "method": {"name": "r²SCAN+rVV10", "program": "The DFT code and BoltzTraP2 26.3.1", "known_error": "In our tests on 28 metals, its plasma frequencies missed the measured ones by 13% in the median and were mostly too high, most of all in the magnets Fe and FeSn, at 1.7 and 2.6 times the measured."}, "notes": ["BoltzTraP2 interpolated the bands from 4483 irreducible k-points. The sums over the Fermi surface are at 300 K, without spin–orbit coupling. The plasma frequency is Drude's, unscreened. All electrons are taken to have one mean free path λ, which isn't calculated. Correlations that make electrons heavier are left out."], "caution": "Some of these results are doubtful; see the notes after them.", "values": {"plasma_frequency_eV": 1.82, "rms_fermi_velocity_1e5_m_per_s": 3.7, "resistivity_times_mean_free_path_1e-16_ohm_m2": 64.1, "lowest_plasma_frequency_eV": 0.64, "highest_plasma_frequency_eV": 2.97, "resistivity_times_mean_free_path_along_best_axis_1e-16_ohm_m2": 26.6, "resistivity_times_mean_free_path_along_worst_axis_1e-16_ohm_m2": 277}, "structure": {"cell": {"a": 18.702, "b": 4.113, "c": 8.59, "beta": 103.13}, "sites": [["Y", "4i", 0.1443, 0, 0.0731], ["Y", "4i", 0.5, 0, 0.2064], ["P", "2a", 0, 0, 0], ["I", "2c", 0, 0, 0.5], ["I", "4i", 0.3283, 0, 0.1781], ["I", "4i", 0.3319, 0, 0.6554]], "relaxed_in": "r²SCAN+rVV10", "starting_structure": "a calculated one from the Alexandria database"}, "ground_state": {"method": "r²SCAN+rVV10", "program": "dft", "energy_above_hull_meV_per_atom": 6, "magnetic_order": "none"}, "notes_on_the_results": {"notes": ["The plasma frequency is 2.97 eV along b, 0.81 at 27° from [10−1] and 0.64 at 14° from [101], with a root mean square of 1.82. On their own k-mesh, these sums have 0.30 states per eV and atom at the Fermi level.", "The resistivity times λ is 26.6 × 10⁻¹⁶ Ω m² along b, 180 at 23° from [10−1] and 277 at 18° from [101], with a harmonic mean of 64.1.", "Its free electrons move almost only along one direction. Such a metal often opens a gap by a Peierls distortion, which needs a larger cell or less symmetry than the relaxation allows."]}, "run_times": {"this_property": ["r²SCAN+rVV10 single point with band energies, 11 runs (10 atoms, 160 k-points): from 19 s (bands at 80 k-points) to 79 s (bands at 1,494 k-points) on 16 vCPUs (Intel Xeon), summing to 8.6 min.", "BoltzTraP2, band interpolation and Boltzmann transport, 4 runs (10 atoms, 4 bands): from 3 s (80 irreducible k-points) to 11 s (1,453 irreducible k-points) on 4 vCPUs (AMD EPYC), summing to 20 s.", "BoltzTraP2, band interpolation and Boltzmann transport (10 atoms, 4 bands, 4,483 irreducible k-points): 41 s on 32 vCPUs (Intel Xeon).", "Together these used 2.7 vCPU-hours."]}}